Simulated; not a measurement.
{"formula": "Mg2Si", "space_group": "Fm-3m", "property": "the phonon spectrum, its stability, and the vibrational entropy and zero-point energy", "method": {"name": "harmonic phonons, starting from the crystal as relaxed in r²SCAN", "program": "dft", "settings": {"functional": "r2SCAN"}, "run_in": "r²SCAN", "as_run": ["Harmonic phonons with r²SCAN, by frozen waves at 11 distinct wavevectors, interpolated by phonopy from a superlattice that is at least 21 Å across. The LO–TO splitting is from Born charges and ε∞ found by perturbation theory with r²SCAN."], "by_quantity": ["standard entropy: r²SCAN, harmonic, at 298 K", "heat capacity: r²SCAN, harmonic, at constant volume, at 298 K", "highest phonon at Γ without LO–TO splitting: r²SCAN, harmonic"], "in_general": "Force constants come from frozen waves, after relaxing the crystal again if the functional is another, and the LO–TO splitting from Born charges. Anharmonicity is left out, so a structure that heat keeps stable can have imaginary modes. Soft modes depend strongly on the cell, and therefore on the functional. Nine in ten simple crystals' entropies lie within 6% of measured ones (76 tests; CRC Handbook; Robie and Hemingway, 1995). The DFT code gives the forces and Born charges. Our own scripts find the force constants and frequencies at the calculated wavevectors. phonopy interpolates between them, and the scripts sum over its modes."}, "notes": ["Harmonic phonons with r²SCAN, by frozen waves at 11 distinct wavevectors, interpolated by phonopy from a superlattice that is at least 21 Å across. The LO–TO splitting is from Born charges and ε∞ found by perturbation theory with r²SCAN.", "Dispersion: every mode's frequency in cm⁻¹ along three lines from Γ, in the reciprocal axes of the conventional cell, up to the wave that doubles the primitive cell. A point with * is interpolated. At ζ = 0 the modes have the field of a long wave along that line."], "values": {"has_no_imaginary_phonon_by_r²SCAN": true, "lowest_optical_phonon_at_Γ_(negative_if_imaginary)_by_r²SCAN_in_cm⁻¹": 265, "highest_phonon_at_Γ_without_the_LO_shift_by_r²SCAN_in_cm⁻¹": 285, "lowest_phonon_among_the_waves_that_double_the_cell_(negative_if_imaginary)_by_r²SCAN_in_cm⁻¹": 126, "most_imaginary_phonon_(negative_or_0_if_there_is_none)_by_r²SCAN_in_cm⁻¹": 0, "top_of_the_phonon_spectrum_by_r²SCAN_in_cm⁻¹": 354, "mean_phonon_frequency_by_r²SCAN_in_cm⁻¹": 231, "ratio_of_the_lowest_phonon_gap's_upper_edge_to_its_lower_(1_if_there_is_no_gap)_by_r²SCAN": 1, "zero-point_energy_by_r²SCAN_in_meV_per_atom": 42.9, "vibrational_entropy_at_298_K_by_r²SCAN_in_J/(K·mol_of_atoms)": 24.9, "harmonic_heat_capacity_at_298_K_by_r²SCAN_in_J/(K·mol_of_atoms)": 22.4}, "structure": {"cell": {"a": 6.338}, "sites": [["Mg", "8c", 0.25, 0.25, 0.25], ["Si", "4a", 0, 0, 0]], "relaxed_in": "r²SCAN", "starting_structure": "a measured one from the Crystallography Open Database"}, "notes_on_the_results": {"notes": ["Stability: no mode is imaginary at the wavevectors that were calculated, and the interpolation finds none between them, though it can miss a weak instability to a uniform strain.", "At Γ the optical modes are at 265 (×3) and 285 (×3) cm⁻¹. That is without the field of a longitudinal wave, with which the highest is 354 cm⁻¹. No mode elsewhere is higher.", "On the zone's boundary, where a wave doubles the cell, the lowest mode at each point is 126 cm⁻¹ at L and 158 cm⁻¹ at X. The softest has 58% of its kinetic energy on Mg and 42% on Si, and moves the atoms mostly across the wavevector. Si moves furthest.", "The spectrum has no gap wider than 6 cm⁻¹.", "The mean frequency is 231 cm⁻¹. By element it is 218 for Mg and 255 for Si. At 298 K the root-mean-square displacement along one axis is 0.097 Å for Mg and 0.082 Å for Si.", "The zero-point energy is 42.9 meV per atom, and the vibrational free energy, with it, is 8 meV per atom at 298 K, −98 at 600 K and −298 at 1000 K. At 298 K the entropy is 24.9 and the heat capacity at constant volume 22.4 J/(K·mol of atoms), which is 90% of 3R. These leave out anharmonicity and thermal expansion.", "Along (ζ, 0, 0), ζ = 0: 0 (×3), 265 (×3), 285 (×2), 354; ζ = 1/4*: 58 (×2), 105, 249, 253 (×2), 292 (×2), 351; ζ = 1/2: 105 (×2), 194, 218, 234 (×2), 295 (×2), 354; ζ = 3/4*: 141 (×2), 178, 207 (×2), 262, 303 (×2), 344; ζ = 1: 158, 163 (×2), 185 (×2), 287, 304 (×2), 344.", "Along (ζ, ζ, 0), ζ = 0: as above; ζ = 1/4: 84, 89, 134, 243, 247, 252, 287, 289, 352; ζ = 1/2: 133, 150, 204, 210, 229, 239, 292, 293, 336; ζ = 3/4: 153, 175, 177, 178, 217, 291, 295, 300, 320; ζ = 1: 158, 163 (×2), 185 (×2), 287, 304 (×2), 344.", "Along (ζ, ζ, ζ), ζ = 0: as above; ζ = 1/8*: 55 (×2), 86, 257, 257 (×2), 288 (×2), 352; ζ = 1/4*: 96 (×2), 168, 237, 243 (×2), 291 (×2), 345; ζ = 3/8*: 118 (×2), 216, 232 (×2), 243, 291 (×2), 327; ζ = 1/2: 126 (×2), 212, 228 (×2), 290 (×2), 291, 298."]}, "run_times": {"this_calculation": ["r²SCAN single point, 3 runs (3 atoms, 1,024 k-points): 2 to 16 s each on 4 vCPUs (Intel Xeon), summing to 32 s.", "r²SCAN single point, 20 runs: from 8 s (6 atoms, 512 k-points) to 1.9 min (24 atoms, 128 k-points) on 16 vCPUs (Intel Xeon), summing to 15 min.", "r²SCAN DFPT permittivity and Born charges with their ground state (3 atoms, 6×6×6 k-mesh, 8×8×8 k-mesh for the field's response in a reduced basis): 19 s on 4 vCPUs (Intel Xeon).", "phonopy, phonon spectrum and thermal properties from given force constants (3 atoms): 2 s on 4 vCPUs (AMD EPYC).", "phonopy, phonon dispersion from given force constants (3 atoms): 2 s on 4 vCPUs (AMD EPYC).", "Together these used 4.1 vCPU-hours."]}}